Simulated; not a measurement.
{"material": "F-43m BN(110) on Pm-3m NiAl(110)", "what": "A dielectric film's permittivity, and the inverse capacitance of its ideal interface, calculated in r²SCAN+rVV10", "check_against_measurements": "The interface capacitance from this method failed its check against measurements, so it is only an ideal, abrupt interface's and shouldn't be taken for a real device's. On six measured capacitors it did worse than guessing, being about 60 m²/F too low for two of amorphous Al₂O₃, for which sapphire stood in, and from 7 too low to 9 too high for the others. The permittivities were far better than guessing, but also missed the bars that were set beforehand: the static one through a few crystals with soft modes, and the electronic one narrowly.", "cell": {"method": "Both lattices are from r²SCAN+rVV10 in VASP, and the electrode is strained to fit the film. This is the pair's smallest fit, whose faces needn't be those that would grow. The learned potential PET-MAD, with D3's dispersion, relaxed 32 placings and chose the endings and how the two lie. r²SCAN+rVV10 in our DFT code then relaxed the stack to 0.01 eV/Å, within any symmetry that it nearly had, and with the electrode's last 3 Å held where that potential left it. The DFT runs have no spin. It wasn't searched for unstable modes, and nothing tests whether the two would react.", "film": {"bulk_lattice_lengths_A": [3.611, 3.611, 3.611], "atoms": 136, "thickness_between_outer_atoms_A": 20.4, "plane_at_the_interface_before_relaxing": "4 B and 4 N"}, "electrode": {"bulk_lattice_lengths_A": [2.857, 2.857, 2.857], "atoms": 30, "thickness_between_outer_atoms_A": 8.0, "plane_at_the_interface_before_relaxing": "3 Ni and 3 Al", "strain_in_the_plane": "+3.2% and +3.2%"}, "shortest_distance_across": "1.95 Å, from the electrode's Ni to the film's N"}, "definitions": "The permittivity is along the film's normal. For a film of thickness t, 1/C per area is t/(ε ε₀) plus this one interface's inverse capacitance, and a capacitor's other interface adds its own. t counts from where the film would begin if all its atoms had the density of its middle, and each Å by which that plane is moved into the film adds 11.29/ε m²/F. A negative value only means that the film acts thinner than t. The added oxide thickness is the same quantity in Å of SiO₂. The electrode's imperfect screening is included. A small part of that, the Fermi level's rise within its bands, was worked out from its levels outside the program. Here t counts from 1.13 Å above the electrode's highest atom. Our DFT code's own output counts t from the input's dielectric_boundary, midway between the two sides, and lacks that small part, so it prints another value.", "with_relaxed_ions": {"method": "r²SCAN+rVV10, on 5×4 k-points with 0.15 eV of Gaussian smearing. A charged sheet over the film draws in 3×10¹² electrons per cm², and the values come from a straight line through the potential's change in the film. The ions relax in its field, at 0 K, with the film free along its normal and in shear but clamped in its plane. Constant forces cancel those that the first relaxation left.", "program": "Our DFT code (PAW, 500 eV)", "known_error": "The permittivity was a median of 4% from measurements at room temperature, on 39 crystals, but four of the five measured above 30 came out 18 to 110% too high. The inverse capacitance failed its check, and in trials on about 40 stacks a thicker film, a tighter relaxation or an electrode's finer k-mesh moved it by up to 0.8 m²/F, but for one that then fell into another structure.", "errors_from_the_lines_bend_and_any_leak_alone": {"permittivity": 0.03, "inverse_capacitance_m2_per_F": 0.08}, "static_permittivity": 7.14, "inverse_interface_capacitance_m2_per_F": -2.2, "added_oxide_thickness_A": -0.8}, "with_frozen_ions": {"method": "r²SCAN+rVV10, on 5×4 k-points with 0.15 eV of Gaussian smearing. A charged sheet over the film draws in 3×10¹² electrons per cm², and the values come from a straight line through the potential's change in the film. The ions are frozen.", "program": "Our DFT code (PAW, 500 eV)", "known_error": "The permittivity was 5% too high on average, against 36 measured crystals. This inverse capacitance wasn't compared with measurements. A k-mesh twice as fine moved it by up to 0.3 m²/F on ten electrodes. VASP repeated it within 0.5 on five of the six stacks that had a value in both codes.", "errors_from_the_lines_bend_and_any_leak_alone": {"permittivity": 0.02, "inverse_capacitance_m2_per_F": 0.1}, "electronic_permittivity": 4.48, "inverse_interface_capacitance_m2_per_F": -1.6, "added_oxide_thickness_A": -0.5}, "bulk_crystal": {"method": "The dielectric response of the film's bulk crystal in r²SCAN+rVV10, along the film's normal, at 0 K and in a fixed cell", "program": "our DFT code", "known_error": "Against measurements, the electronic value was 5% too high on average (41 crystals). The static one was a median of 5% off (43), but up to 60% too high where a mode is soft, and over three times too high in rutile.", "pressure_at_this_lattice_GPa": -1.2, "static_permittivity": 6.94, "electronic_permittivity": 4.47}, "structure": {"about": "As relaxed above. The first 136 atoms are the film's.", "cell_in_the_plane_A": [[5.106, 0.0], [0.0, 7.221]], "symbols": "B N B N B N B N B N B N B N B N B N B N B N B N B N B N B N B N B N B N B N B N B N B N B N B N B N B N B N B N B N B N B N B N B N B N B N B N B N B N B N B N B N B N B N B N B N B N B N B N B N B N B N B N B N B N B N B N B N B N B N B N B N B N B N B N B N B N B N B N Ni Al Ni Al Ni Al Ni Al Ni Al Ni Al Ni Al Ni Al Ni Al Ni Al Ni Al Ni Al Ni Al Ni Al Ni Al", "positions_A": "5.19 7.03 36.00; 1.36 2.75 36.21; 1.36 1.78 34.99; 5.19 0.91 34.97; 0.08 3.59 33.64; 1.36 2.69 33.66; 1.36 1.80 32.39; 0.08 0.89 32.39; 0.08 3.60 31.11; 1.36 2.70 31.11; 1.36 1.80 29.83; 0.08 0.89 29.83; 0.08 3.60 28.56; 1.36 2.70 28.56; 1.36 1.80 27.28; 0.08 0.89 27.28; 0.08 -0.01 26.01; 1.36 2.70 26.01; 1.36 1.80 24.73; 0.08 0.89 24.73; 0.08 3.60 23.46; 1.36 2.70 23.46; 1.36 1.80 22.18; 0.08 0.89 22.18; 0.08 -0.01 20.91; 1.36 2.70 20.91; 1.36 1.80 19.63; 0.09 0.89 19.64; 0.09 7.20 18.38; 1.36 2.71 18.36; 1.36 1.80 17.09; 0.09 0.92 17.10; 0.13 7.13 16.00; 1.32 2.68 15.85; 5.19 3.41 36.00; 1.36 6.36 36.21; 1.36 5.39 34.99; 5.19 4.52 34.97; 0.08 7.20 33.64; 1.36 6.30 33.66; 1.36 5.41 32.39; 0.08 4.50 32.39; 0.08 7.21 31.11; 1.36 6.31 31.11; 1.36 5.41 29.83; 0.08 4.50 29.83; 0.08 7.21 28.56; 1.36 6.31 28.56; 1.36 5.41 27.28; 0.08 4.50 27.28; 0.08 3.60 26.01; 1.36 6.31 26.01; 1.36 5.41 24.73; 0.08 4.50 24.73; 0.08 7.21 23.46; 1.36 6.31 23.46; 1.36 5.41 22.18; 0.08 4.50 22.18; 0.08 3.60 20.91; 1.36 6.31 20.91; 1.36 5.40 19.63; 0.08 4.50 19.63; 5.19 3.60 18.35; 1.36 6.30 18.36; 1.37 5.37 17.05; 5.18 4.51 17.03; 5.15 3.50 15.84; 1.39 6.39 15.89; 2.64 7.03 36.00; 3.91 2.75 36.21; 3.91 1.78 34.99; 2.64 0.91 34.97; 2.64 3.59 33.64; 3.91 2.69 33.66; 3.91 1.80 32.39; 2.64 0.89 32.39; 2.64 3.60 31.11; 3.91 2.70 31.11; 3.91 1.80 29.83; 2.64 0.89 29.83; 2.64 3.60 28.56; 3.91 2.70 28.56; 3.91 1.79 27.28; 2.64 0.89 27.28; 2.64 -0.01 26.01; 3.91 2.70 26.01; 3.91 1.80 24.73; 2.64 0.89 24.73; 2.64 3.60 23.46; 3.91 2.70 23.46; 3.91 1.80 22.18; 2.64 0.89 22.18; 2.64 -0.01 20.91; 3.91 2.70 20.91; 3.91 1.80 19.63; 2.64 0.89 19.63; 2.64 7.20 18.37; 3.92 2.70 18.36; 3.91 1.80 17.08; 2.64 0.92 17.09; 2.65 7.16 15.95; 3.89 2.67 15.84; 2.64 3.41 36.00; 3.91 6.36 36.21; 3.91 5.39 34.99; 2.64 4.52 34.97; 2.64 7.20 33.64; 3.91 6.30 33.66; 3.91 5.41 32.39; 2.64 4.50 32.39; 2.64 7.21 31.11; 3.91 6.31 31.11; 3.91 5.41 29.83; 2.64 4.50 29.83; 2.64 7.21 28.56; 3.91 6.31 28.56; 3.91 5.41 27.28; 2.64 4.50 27.28; 2.64 3.60 26.01; 3.91 6.31 26.01; 3.91 5.41 24.73; 2.64 4.50 24.73; 2.64 7.21 23.46; 3.91 6.31 23.46; 3.91 5.41 22.18; 2.64 4.50 22.18; 2.64 3.60 20.91; 3.91 6.31 20.91; 3.91 5.40 19.63; 2.64 4.50 19.63; 2.64 3.60 18.35; 3.91 6.30 18.35; 3.91 5.38 17.05; 2.64 4.50 17.05; 2.62 3.52 15.80; 3.94 6.39 15.84; 3.24 1.96 6.12; 0.68 1.96 6.00; 4.94 0.76 8.05; 4.09 3.17 8.00; 3.21 1.95 9.95; 0.67 1.94 10.00; 5.04 0.79 12.07; 4.03 3.10 11.92; 3.58 1.88 14.02; 0.93 2.03 14.04; 4.94 4.37 6.12; 2.38 4.37 6.00; 1.53 3.17 8.05; 0.68 5.57 8.00; 4.92 4.37 9.98; 2.37 4.37 9.98; 1.49 3.16 11.92; 0.69 5.61 11.96; 4.87 4.29 13.74; 2.30 4.45 13.82; 1.53 6.78 6.12; 4.09 6.78 6.00; 3.24 5.57 8.05; 2.38 0.76 8.00; 1.57 6.79 10.02; 4.12 6.80 10.02; 3.23 5.54 11.93; 2.45 0.78 12.04; 1.43 6.88 14.00; 4.03 6.67 13.91"}, "run_times": ["structure search with the learned potential PET-MAD and D3 (166 atoms): 533 s on 16 vCPUs (AMD EPYC).", "r²SCAN+rVV10 relaxation of the stack in our DFT code (166 atoms): 254 s on 32 vCPUs (AMD EPYC).", "r²SCAN+rVV10 gating of the stack with frozen ions in our DFT code (166 atoms): 504 s on 16 vCPUs (AMD EPYC).", "r²SCAN+rVV10 gating of the stack with relaxed ions in our DFT code (166 atoms): 1,102 s on 32 vCPUs (AMD EPYC).", "r²SCAN+rVV10 dielectric response of the bulk crystal in our DFT code (2 atoms): 13 s on 16 vCPUs (AMD EPYC)."]}